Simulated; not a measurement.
{"formula": "KRuInH6", "space_group": "P312", "property": "Mössbauer parameters", "of": {"nucleus": "99Ru"}, "method": {"name": "r²SCAN", "program": "dft", "known_error": "In our tests its isomer shifts missed 11 measured ones by 0.06 mm/s on average, of a range of 1.9."}, "notes": ["The parameters are for atoms at rest. Velocities are for the γ ray of 89.4 keV. The coupling is eQVzz, for the excited level's tabulated quadrupole moment Q of +231 mb (Stone, IAEA, INDC(NDS)-0833, 2021).", "The isomer shift is against Ru metal, from the density at the nucleus by a straight line that is fitted to the measured shifts of 11 sites. Four of those are complex ions, which we calculated in salts of our own choice. We haven't compared this nucleus's calculated couplings with measured ones.", "Spin–orbit coupling is left out, which can move the gradients at and beside In. In our tests it moved some heavy elements' by next to nothing, and Bi's in Bi₂Se₃ by over half.", "The remaining notes are on the crystal's structure and ground state.", "The gap in r²SCAN is typically 20 to 30% too narrow, by our tests."], "structure": {"cell": {"a": 4.713, "c": 6.056}, "sites": [["K", "1a", 0, 0, 0], ["Ru", "1d", "1/3", "2/3", 0.5], ["In", "1f", "2/3", "1/3", 0.5], ["H", "6l", 0.0823, 0.3773, 0.3212]], "relaxed_in": "r²SCAN", "starting_structure": "a calculated one from the Alexandria database"}, "values": {"sites": {"Ru": {"isomer_shift_mm_per_s": -0.2, "quadrupole_coupling_mm_per_s": 0.03, "Vzz_1e21_V_per_m2": 0.39, "asymmetry": 0, "Vzz_axis": "along c"}}}, "ground_state": {"method": "r²SCAN", "program": "dft", "energy_above_hull_meV_per_atom": 0, "magnetic_order": "none"}, "notes_on_the_results": {"notes": ["By Löwdin's projections, Ru's d orbitals hold 7.57 electrons, and dxy + dx²−y² − (dxz + dyz)/2 − dz² is +0.05, with z along the axis of Vzz. These counts move charge from anions to cations, so they compare only between sites with like neighbours, and to about 0.03 electron. A positive imbalance makes Vzz more positive, but uneven p orbitals, which aren't counted, often outweigh it."]}, "run_times": {"this_property": ["r²SCAN single point with electric field gradients (9 atoms, 384 k-points): 12 s on 4 vCPUs (Intel Xeon).", "r²SCAN single point (9 atoms, 384 k-points): 12 s on 4 vCPUs (Intel Xeon).", "Together these used 96 vCPU-seconds."]}}